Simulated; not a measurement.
{"formula": "CaSn2O3", "space_group": "Pnma", "property": "dielectric response", "method": {"name": "r²SCAN perturbation theory for the field, and r²SCAN+rVV10 finite displacements for the vibrations, at 0 K", "program": "dft", "known_error": "In our tests against measurements, in r²SCAN, electronic permittivities of main-group and closed-shell compounds were typically 4% too high (65 crystals), and static ones under 20 were 4% off (85, mostly measured at room temperature)."}, "notes": ["The indices and the reflectance, at normal incidence, hold well below the gap and above the vibrations, and the polarisability is by Clausius and Mossotti's relation. A single permittivity is a mean over directions, and the single index and the reflectance follow from the mean electronic permittivity. The principal indices are listed lowest first, and the birefringence is their spread.", "Tensors have x along a and y in the plane of a and b, and a Born tensor is that of the atom at its site's listed position, with a row for each direction of the field. An element's sites are numbered in the structure's order.", "The listed frequencies are harmonic, at Γ and transverse, with each degenerate set given once. Stability away from Γ wasn't calculated.", "The values leave out spin–orbit coupling.", "The remaining notes are on the crystal's structure and ground state.", "The gap in r²SCAN+rVV10 is typically 20 to 30% too narrow, by our tests."], "values": {"static_permittivity": 10.9, "electronic_permittivity": 5.55, "ionic_permittivity": 5.36, "refractive_index": 2.36, "principal_refractive_indices": [2.326, 2.331, 2.409], "birefringence": 0.083, "reflectance_below_the_gap": 0.163, "electronic_polarisability_Å3_per_formula_unit": 15.5, "static_permittivity_tensor": [[11.8, 0, 0], [0, 11.4, 0], [0, 0, 9.52]], "electronic_permittivity_tensor": [[5.8, 0, 0], [0, 5.43, 0], [0, 0, 5.41]], "born_charges_e": [{"site": "Ca", "mean": 2.43, "tensor": [[2.45, 0, 0.05], [0, 2.29, 0], [-0.11, 0, 2.55]]}, {"site": "Sn", "mean": 2.6, "tensor": [[2.63, -0.16, -0.09], [-0.2, 2.72, 0.29], [-0.13, -0.51, 2.44]]}, {"site": "O1", "mean": -2.59, "tensor": [[-1.43, 0, 0.18], [0, -4.45, 0], [-0.07, 0, -1.9]]}, {"site": "O2", "mean": -2.51, "tensor": [[-3.14, -0.03, -1.83], [-0.08, -1.64, -0.08], [-1.06, 0.02, -2.76]]}], "infrared_active_frequencies_cm-1": [81, 127, 130, 130, 143, 147, 169, 219, 221, 223, 252, 259, 262, 280, 300, 339, 342, 371, 392, 413, 421, 435, 530, 545, 661], "permittivity_that_each_adds": [0.0, 0.02, 0.0, 0.28, 0.11, 0.0, 0.05, 0.01, 0.3, 0.12, 0.0, 0.6, 0.02, 0.0, 0.0, 0.81, 0.15, 0.08, 0.3, 0.0, 1.41, 0.11, 0.0, 0.75, 0.23], "other_optical_frequencies_cm-1": [23, 26, 34, 45, 46, 84, 120, 121, 122, 124, 127, 145, 147, 154, 161, 163, 214, 214, 221, 222, 223, 253, 256, 259, 276, 290, 296, 296, 339, 341, 345, 347, 369, 383, 391, 395, 413, 434, 532, 548, 570, 642, 649, 654], "highest_polar_longitudinal_frequency_cm-1": 712}, "structure": {"cell": {"a": 5.722, "b": 13.943, "c": 5.387}, "sites": [["Ca", "4c", 0.2269, 0.25, 0.0368], ["Sn", "8d", 0.2339, 0.6029, 0.0032], ["O", "4c", 0.3175, 0.25, 0.6193], ["O", "8d", 0.0074, 0.6429, 0.7196]], "relaxed_in": "r²SCAN+rVV10", "starting_structure": "a calculated one from the Open Quantum Materials Database"}, "ground_state": {"method": "r²SCAN+rVV10", "program": "dft", "energy_above_hull_meV_per_atom": 114, "magnetic_order": "none"}, "notes_on_the_results": {"notes": ["Light that passes straight through the layers has indices of 2.326 and 2.409, which differ by 0.083.", "For a field straight across the layers the static permittivity is 11.4. Of the 5.36 that the ions add to the mean permittivity, 1.41 comes from the vibration at 421 cm⁻¹ (kinetic energy 91% O), 0.81 from that at 339 cm⁻¹ (82% O and 13% Ca) and 0.75 from that at 545 cm⁻¹ (95% O). The lowest vibration that adds 0.1 or more is at 130 cm⁻¹ (73% Sn, 14% Ca and 13% O), and adds 0.28. The polar vibrations' mean frequency, weighted by what each adds and taken over inverse squares, is 288 cm⁻¹.", "The lowest optical vibration's kinetic energy is 72% Sn, 15% O and 13% Ca, and the highest one's 96% O.", "The structure's symmetry forbids piezoelectricity."]}, "run_times": {"this_property": ["r²SCAN+rVV10 finite-difference Γ-point phonons with their ground state (24 atoms, 40 k-points): 2.1 min on 16 vCPUs (AMD EPYC).", "r²SCAN DFPT permittivity and Born charges with their ground state (24 atoms, 40 k-points, further k-points of its own for the field's response): 32 s on 16 vCPUs (AMD EPYC).", "Together these used 43 vCPU-minutes."]}}